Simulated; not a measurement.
{"formula": "Cu4Au2Ga", "space_group": "Cmmm", "property": "orbital make-up of the electronic states", "method": {"name": "r²SCAN, with Löwdin's projections of the states", "program": "our DFT code", "known_error": "In our tests on 61 crystals, our DFT code and VASP agreed within 0.05 eV on a centre and 1 point on a share nine times in ten, but another choice of orbitals often changes a share by 10 to 60% of itself, and typically moves a centre by 0.1 eV, or by 0.3 for an early metal's d and 0.7 for a metal's p."}, "notes": ["Our DFT code projects the states on free atoms' orbitals, made orthogonal by Löwdin's method, and our own script averages over energy, so counts and shares are approximate.", "A shell's centre is the mean energy of the middle 80% of its filled states, over all its element's atoms, and its marks are the means around their 10% and 90% points. Its count includes its share of the bonds, so a formally empty shell has one too.", "Energies are from the Fermi level, and states are counted down to −12 eV, or −17 for Ga 4s and Ga 4p. A shell may have gaps between its marks, so its centre is a mean and needn't be a level. Weight in a distant band can pull a mark far out, and the centre too.", "Densities of states are of both spins, and are converged to about 5%, except beside narrow peaks and in dips. Those at the Fermi level are averaged over about 0.1 eV, so beside a steep edge they take in its tail.", "The rest of the states lies in shells that aren't named, such as most elements' outer s, or in no orbital, as between the atoms. Most metals' empty p shells aren't projected on, so their neighbours' counts and shares take in part of that weight.", "These states are calculated without spin–orbit coupling, which would split Au 5d."], "structure": {"cell": {"a": 6.957, "b": 7.988, "c": 3.605}, "sites": [["Cu", "4e", 0.25, 0.25, 0], ["Cu", "4j", 0, 0.2247, 0.5], ["Au", "4h", 0.297, 0, 0.5], ["Ga", "2a", 0, 0, 0]], "relaxed_in": "r²SCAN", "starting_structure": "a calculated one from the Alexandria database"}, "values": {"filled_shells": {"Cu 3d": {"electrons_per_atom": 9.8, "centre_eV": -2.98, "lower_mark_eV": -4.6, "upper_mark_eV": -2.0}, "Au 5d": {"electrons_per_atom": 9.7, "centre_eV": -4.92, "lower_mark_eV": -6.3, "upper_mark_eV": -2.6}, "Ga 4s": {"electrons_per_atom": 1.4, "centre_eV": -7.17, "lower_mark_eV": -10.0, "upper_mark_eV": -1.4}, "Ga 4p": {"electrons_per_atom": 2.7, "centre_eV": -4.4, "lower_mark_eV": -7.6, "upper_mark_eV": -0.4}}, "states_at_the_fermi_level_per_eV_per_atom": 0.35, "mean_states_per_eV_per_atom_in_ranges_from_the_fermi_level": {"−1.5 to 0 eV": 0.3, "−0.3 to 0 eV": 0.34, "0 to 0.3 eV": 0.33, "0 to 1.5 eV": 0.26}, "shares_at_the_fermi_level_percent": {"Ga 4p": 28, "Cu 3d": 22, "Au 5d": 10, "Ga 4s": 3, "the rest": 38}, "states_at_the_fermi_level_per_eV_per_atom_of_its_element": {"Cu 3d": 0.13, "Au 5d": 0.12, "Ga 4s": 0.073, "Ga 4p": 0.68}}, "ground_state": {"method": "r²SCAN", "program": "our DFT code", "energy_above_hull_meV_per_atom": 70, "magnetic_order": "none"}, "notes_on_the_results": {"notes": ["Within 1.5 eV of the Fermi level the density of states, per eV and atom and averaged over about 0.1 eV, is highest (0.39) at the lower end of that range. Within 1.5 eV of the Fermi level it is lowest (0.20) at +1.25 eV."]}, "run_times": {"this_property": ["Our DFT code, r²SCAN single point with density of states (7 atoms, 490 k-points, 3,042-point k-mesh for the density of states): 21 s on 16 vCPUs (AMD EPYC)."]}}